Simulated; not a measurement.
{"formula": "CoAuS2", "space_group": "P6_3/mmc", "property": "effective masses", "method": {"name": "r²SCAN without spin–orbit coupling or phonons, as the bare bands' conductivity masses, averaged over each edge's carriers at 300 K", "program": "The DFT code and BoltzTraP2 26.3.1", "known_error": "We have no test on the edges of a gap that may lie between d levels, whose masses depend strongly on the functional."}, "notes": ["A carrier's mass is the harmonic mean over directions.", "The distance to the next band is the least at one k-point, among the states within 0.1 eV of the edge.", "Spin–orbit coupling on its heavy atoms can change the masses markedly.", "Spin–orbit coupling splits a degenerate valence top, and can make the holes' density-of-states mass lighter.", "Coordinates of k are in the reciprocal axes of the conventional cell.", "The remaining notes are on the crystal's structure and ground state.", "With spin–orbit coupling a gap in r²SCAN is usually too narrow, so it needn't be nearer the real one than the gap without."], "caution": "Some of these results are doubtful; see the notes after them.", "values": {"electron_mass_mₑ": 0.57, "electron_masses_by_direction_mₑ": {"in the ab plane": 0.72, "along c": 0.4}, "electron_density_of_states_mass_mₑ": 2.0, "effective_density_of_conduction_states_at_300_K_per_cm3": 7.2e+19, "conduction_bottom_at": "near k = (0.33, 0, 0)", "distance_to_the_next_conduction_band_eV": 0.82, "hole_mass_mₑ": 1.2, "hole_masses_by_direction_mₑ": {"in the ab plane": 2.8, "along c": 0.54}, "hole_density_of_states_mass_mₑ": 2.8, "effective_density_of_valence_states_at_300_K_per_cm3": 1.2e+20, "valence_top_at": "Γ", "distance_to_the_next_valence_band_eV": 0.0}, "structure": {"cell": {"a": 3.356, "c": 13.816}, "sites": [["Co", "2a", 0, 0, 0], ["Au", "2c", "1/3", "2/3", 0.25], ["S", "4f", "1/3", "2/3", 0.0825]], "relaxed_in": "r²SCAN", "starting_structure": "a calculated one from the Alexandria database"}, "ground_state": {"method": "r²SCAN", "program": "dft", "energy_above_hull_meV_per_atom": 0, "magnetic_order": "none"}, "notes_on_the_results": {"notes": ["Two bands meet at the valence top, to within 5 meV.", "The gap of these bands, 0.55 eV, is well under HSE06's with spin–orbit coupling, 1.17, but HSE06 can overstate the gaps of such compounds, so either may be the nearer.", "The remaining notes are on the crystal's structure and ground state.", "At its size, the gap in r²SCAN is typically 20 to 40% too narrow, by our tests, and can be under half the real one."]}, "run_times": {"this_property": ["r²SCAN single point with band energies, 3 runs (8 atoms, 243 k-points): from 8 s (bands at 2 k-points) to 18 s (bands at 162 k-points) on 4 vCPUs (AMD EPYC), summing to 35 s.", "r²SCAN single point with band energies, 4 runs (8 atoms, 243 k-points): from 6 s (bands at 245 k-points) to 11 s (bands at 320 k-points) on 16 vCPUs (AMD EPYC), summing to 33 s.", "BoltzTraP2, band interpolation and Boltzmann transport (8 atoms, 6 bands, 611 irreducible k-points): 34 s on 4 vCPUs (AMD EPYC).", "Together these used 13 vCPU-minutes."]}}